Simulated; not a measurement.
{"formula": "BeAl2Se4", "space_group": "I-4", "property": "band gap under pressure", "method": {"name": "r²SCAN, from cells of slightly less and more volume with the shape and atoms relaxed, at 0 K", "program": "dft", "known_error": "In our tests of r²SCAN on nine mostly stiff crystals without moments, the gap's dE/d ln V was on average 1.0 eV from the measured one and its dE/dP 7 meV per GPa, though a soft crystal's error per GPa can be many times that."}, "notes": ["The remaining notes are on the crystal's structure and ground state.", "The gap in r²SCAN is typically 20 to 30% too narrow, by our tests."], "structure": {"cell": {"a": 5.381, "c": 10.84}, "sites": [["Be", "2a", 0, 0, 0], ["Al", "2b", 0, 0, 0.5], ["Al", "2c", 0, 0.5, 0.25], ["Se", "8g", 0.2293, 0.2483, 0.8749]], "relaxed_in": "r²SCAN", "starting_structure": "a guess, made by putting other elements into another crystal's structure, and relaxing or resizing it with learned potentials"}, "values": {"gap_slope_with_pressure_meV_per_GPa": -48.3, "gap_slope_with_log_volume_eV": 2.48, "least_direct_gap_slope_with_log_volume_eV": 2.57, "hydrostatic_bulk_modulus_GPa": 51.3}, "ground_state": {"method": "r²SCAN", "program": "dft", "energy_above_hull_meV_per_atom": 0, "band_gap_eV": 2.94, "magnetic_order": "none"}, "notes_on_the_results": {"notes": ["With 2% less and more volume (steps of 0.02 in ln V), and the shape and atoms relaxed, the pressure changes by +1.07 and −0.99 GPa, which is a bulk modulus of 51.3 GPa. Each 1% of volume changes a by 0.34% and c by 0.32%.", "The r²SCAN gap changes by −52 meV when squeezed and by +47 meV when stretched, so dE/d ln V is 2.48 eV and dE/dP is −48.3 meV per GPa.", "The least direct gap changes by −53 meV when squeezed and by +49 meV when stretched, so its dE/d ln V is 2.57 eV and its dE/dP is −50.0 meV per GPa."]}, "run_times": {"this_property": ["r²SCAN relaxation in a fixed cell, 5 runs (7 atoms, 245 k-points): from 4 s (1 step) to 16 s (4 steps) on 16 vCPUs, summing to 44 s.", "r²SCAN single point with band energies, 3 runs (7 atoms, 75 k-points, bands at 25 k-points): 10 to 12 s each on 4 vCPUs (Intel Xeon), summing to 32 s.", "Together these used 14 vCPU-minutes."]}}